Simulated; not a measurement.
{"formula": "K2YPuO6", "space_group": "Fm-3m", "property": "relaxed structure and formation energy", "method": {"name": "r²SCAN", "program": "dft", "known_error": "On compounds of Pa to Cm in our tests, with or without rVV10, it missed over 50 measured formation enthalpies by 0.07 to 0.08 eV per atom and 147 volumes by 2.2% on average."}, "notes": ["A learned potential took the relaxation's first steps, and DFT finished it. No distortion of lower symmetry was looked for, except any that an order of spins or orbitals brings, so the crystal may be unstable against one.", "The values with spin–orbit coupling rest on a further run, with no atom moved and the spins started along c. All the others leave it out. With Pa to Cm we haven't tested the coupling's effect on the formation energy against measurement, and it can differ much between functionals and between programs.", "The hull is built from a list of measured and predicted phases of these elements, in the same method. Most of those were relaxed by a learned potential and then loosely by DFT, which in a few left the potential's cell as it was.", "In our tests the cohesive energies of 22 transition metals missed by 0.4 eV per atom on average, and a compound carries its elements' errors in proportion.", "In our tests the cohesive energies of Th to Cm missed by up to 1 eV per atom.", "The density takes Pu's mass number as 244.", "The formation energy is relative to bcc K, hcp Y (ferromagnetic in r²SCAN, unlike the real metal; the moments lower that metal by about 40 meV per Y atom), distorted δ-Pu (not its usual form, antiferromagnetic in r²SCAN, unlike the real metal) and O₂ molecules.", "Our list of phases has no other structure of this formula, so none was compared.", "A partly filled 5f shell has several states in r²SCAN, and a calculation can end in one that is up to 0.1 eV per atom above the lowest, with another gap and another ranking of the magnetic orders.", "The moments on plutonium are the spins alone, without the orbital moment, which opposes the spin and is usually as large or larger. The real moments on plutonium, and their order, may be quite different, or they may vanish.", "Plutonium has no stable isotope, so this crystal is radioactive.", "Its gap is called direct or indirect in the zone of the magnetic cell, which is twice as large as the crystal's primitive cell and folds its bands. r²SCAN puts the filled 5f levels of plutonium too high and the empty ones too low, so the real gap may be much wider than r²SCAN's, as it was by 1.5 to 2 eV in our tests of three dioxides.", "With spin–orbit coupling a gap in r²SCAN is usually too narrow, so it needn't be nearer the real one than the gap without.", "r²SCAN can choose the wrong magnetic order, or give one to a crystal that really has none."], "structure": {"cell": {"a": 8.487}, "sites": [["K", "8c", 0.25, 0.25, 0.25], ["Y", "4a", 0, 0, 0], ["Pu", "4b", 0.5, 0.5, 0.5], ["O", "24e", 0.2643, 0, 0]], "relaxed_in": "r²SCAN", "before_relaxation": {"source": "a calculated one from the Alexandria database", "space_group": "Fm-3m", "cell": {"a": 8.585}, "sites": [["K", "8c", 0.25, 0.25, 0.25], ["Y", "4a", 0, 0, 0], ["Pu", "4b", 0.5, 0.5, 0.5], ["O", "24e", 0.2644, 0, 0]]}}, "values": {"formation_energy_eV_per_atom": -2.736, "energy_above_hull_meV_per_atom": 0, "cohesive_energy_eV_per_atom": 5.35, "band_gap_eV": 2.13, "gap_is_direct": false, "least_direct_gap_eV": 2.14, "density_g_per_cm3": 5.51, "volume_Å3_per_atom": 15.28, "magnetic_order": "antiferromagnetic", "kind_of_order_is_decided_in_this_method": true, "net_moment_μB_per_formula_unit": 0.0, "formation_energy_with_spin_orbit_eV_per_atom": -2.802, "band_gap_with_spin_orbit_eV": 1.65, "dimensions_of_bonding": 3, "is_polar": false, "nearest_neighbours_Å": {"Pu–O": 2.0, "Y–O": 2.24, "K–O": 3.0}, "neighbours": {"K": "12 O at 3.00 Å [KO₁₂ cuboctahedron]", "Y": "6 O at 2.24 Å [YO₆ octahedron]", "Pu": "6 O at 2.00 Å [PuO₆ octahedron]", "O": "1 Pu at 2.00 Å, 1 Y at 2.24 Å and 4 K at 3.00 Å"}, "shortest_distances_of_other_pairs_Å": {"K–Y": 3.68, "K–Pu": 3.68}, "lowest_mixture_of_other_formulas": [{"formula": "K2PuO4", "space_group": "I4/mmm", "share_of_atoms": 0.583, "formation_energy_eV_per_atom": -2.475, "structure_is_from": "the Materials Project"}, {"formula": "Y6PuO12", "space_group": "R-3", "share_of_atoms": 0.317, "formation_energy_eV_per_atom": -3.687, "structure_is_by_analogy": true}, {"formula": "KO2", "space_group": "P2_1/c", "share_of_atoms": 0.1, "formation_energy_eV_per_atom": -0.941, "structure_is_from": "the Materials Project"}], "energy_above_that_mixture_meV_per_atom": -30}, "notes_on_the_results": {"notes": ["Through its 6 O, Y shares corners with 6 Pu. Through its 6 O, Pu shares corners with 6 Y. That count leaves out K.", "The relaxed crystal is itself among the listed phases, one from Alexandria."]}, "run_times": {"relaxation_and_ground_state": ["The learned potential PET-OMat, first guess at the structure, which DFT may not use (10 atoms): 7 s on 4 vCPUs (AMD EPYC).", "r²SCAN single point, 7 runs: from 5 s (10 atoms, 4×4×4 k-mesh, light settings) to 42 s (20 atoms, 32 k-points, spin-polarised, light settings) on 4 vCPUs (Intel Xeon), summing to 2.7 min.", "r²SCAN single point, 3 runs (20 atoms, spin-polarised): from 15 s (108 k-points) to 39 s (32 k-points, light settings) on 16 vCPUs (Intel Xeon), summing to 76 s.", "r²SCAN relaxation (10 atoms, 4×4×4 k-mesh, spin-polarised, 4 steps): 36 s on 4 vCPUs (Intel Xeon).", "r²SCAN single point with band energies, 2 runs (20 atoms, 108 k-points, spin-polarised): 31 s (bands at 39 k-points) and 36 s (bands at 40 k-points) on 16 vCPUs (Intel Xeon).", "r²SCAN single point with band energies (20 atoms, 25 k-points, bands at 9 k-points, spin-polarised): 58 s on 4 vCPUs (Intel Xeon).", "r²SCAN+SOC single point with band energies, 2 runs (20 atoms, 25 k-points): 63 s (bands at 9 k-points) and 6.6 min (with a search for the band edges over many further k-points) on 16 vCPUs (AMD EPYC).", "Together these used 3.0 vCPU-hours."]}}